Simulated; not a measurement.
{"material": "amorphous Zr₈₂La₁₈ oxynitride with 42% N", "family": "amorphous high-κ oxides", "design": {"base": "Zr", "second": "La", "second_percent": 18, "third": null, "third_percent": 0, "fourth": null, "fourth_percent": 0, "nitrogen": 42}, "nominal_atomic_percent": {"La": 6.98, "N": 25.71, "O": 35.51, "Zr": 31.8}, "method": "One cell of this glass, which learned potentials quenched from the melt and DFT then relaxed. One cell's values scatter about the glass's. Springs kept the hot anions from pairing. So fast a quench leaves more disorder than a real glass has, and the composition may really crystallise or unmix. VASP then calculated the cells in r²SCAN+rVV10 at one k-point, without spin. A cell counts as relaxed if no force is over 0.15 eV/Å. A learned potential proposes how the ions follow a strain or a field, and directions in which it slides are pinned. That can leave one cell's modulus a fifth too high. The moduli are Voigt's averages, an upper bound. Neighbours are counted within 1.32 times the cation's usual distance to its three nearest anions, and their means are over the cations. The mean bond length averages each kind of bond's median. The formation energy is from the elements' crystals and molecules, whose runs had their own cutoff and k-meshes, with no correction. The electrons' responses are plain r²SCAN's. The spectrum is of independent electrons on a finer mesh, with the empty bands raised by HSE06's shift. Tauc's line is fitted where α is 30,000 to 200,000 per cm, and no gap is given where it ends well below the cells' lowest transitions. The index is at 633 nm, from ε∞ in a finite field, with that spectrum's dispersion.", "check_against_measurements": {"summary": "Against measurements on dense films and bulk glasses of oxides and oxynitrides, this method's mean error, and its root-mean-square error in a change, were: density 1% low and 5% (45 cases); Young's modulus 18% low and 21% (29 cases); index 1% high and 3% (34 cases); dielectric constant κ 3% low and 37% (76 cases); Tauc gap 13% low and 23% (31 cases, and 1 with no value). Over amorphous materials of all sorts, they were 1% high and 2% for 50 bond lengths, and 1% high and 13% for 53 coordination numbers. No formation energy or thermal conductivity was compared.", "properties": {"density": {"bar": "met", "least_change_taken_as_resolved": "12%"}, "Young's modulus": {"bar": "missed, with an error in a change of 21% (23% among films), against a bar of 11% and 64% for predicting no change", "least_change_taken_as_resolved": "26%"}, "refractive index": {"bar": "missed, with an error in a change of 4.1% among films, against a bar of 3.5% and 19% for predicting no change", "least_change_taken_as_resolved": "7%"}, "dielectric constant κ": {"bar": "missed, with an error in a change of 37% (45% among films), against a bar of 15% and 90% for predicting no change", "least_change_taken_as_resolved": "57%"}, "Tauc gap": {"bar": "missed, with an error in a change of 23%, against a bar of 9% and 39% for predicting no change", "least_change_taken_as_resolved": "26%"}, "mean bond length": {"bar": "missed, with an error in a change of 2.7% among films, against a bar of 2% and 22% for predicting no change", "least_change_taken_as_resolved": "4%"}, "mean coordination number": {"bar": "missed, with an error in a change of 13% (15% among films), against a bar of 10% and 69% for predicting no change", "least_change_taken_as_resolved": "17%"}}}, "known_limit": "In the comparison with measurements, five of nine films with much La or Zr had a calculated κ of 1.6 to 1.8 times the measured one, though two of LaLuO₃ had a third too little. So a rise in κ that comes from adding either may not be real.", "atoms_in_the_cell": {"La": 7, "N": 25, "O": 35, "Zr": 31}, "density_g_per_cm3": 5.582, "youngs_modulus_gpa": 106.915, "mean_coordination": 5.895, "mean_bond_length_angstrom": 2.241, "formation_energy_ev_per_atom": -2.795, "static_dielectric_constant": 27.343, "refractive_index": 2.457, "tauc_gap_ev": 3.47, "bulk_modulus_gpa": 86.255, "shear_modulus_gpa": 41.331, "electronic_dielectric_constant": 5.651, "hse06_gap_between_levels_at_gamma_ev": 3.454, "failures": [], "structure_from_the_learned_potential": {"cubic_cell_side_angstrom": 11.218, "positions_angstrom": {"La": [[4.602, 6.748, 7.483], [2.146, 9.493, 5.829], [2.595, 9.534, 10.31], [9.921, 4.188, 7.565], [7.718, 10.648, 2.755], [2.202, 4.276, 1.462], [9.711, 7.921, 4.794]], "N": [[4.582, 8.328, 0.541], [0.505, 0.467, 0.54], [2.91, 10.593, 3.931], [3.722, 11.024, 1.423], [0.639, 7.456, 3.902], [5.126, 2.113, 8.069], [6.61, 7.461, 5.914], [4.927, 10.849, 10.063], [8.918, 2.003, 3.745], [0.319, 1.103, 3.413], [5.962, 2.859, 10.727], [7.147, 4.216, 3.99], [6.9, 10.18, 7.918], [5.086, 5.042, 5.901], [9.149, 6.928, 10.629], [9.606, 5.99, 2.163], [2.675, 4.483, 4.053], [6.813, 5.862, 0.644], [8.677, 4.181, 9.778], [7.651, 3.45, 6.853], [3.018, 2.487, 10.93], [2.218, 6.912, 6.487], [4.999, 2.423, 4.781], [9.431, 8.788, 7.332], [3.068, 4.443, 8.091]], "O": [[3.775, 8.079, 4.447], [2.906, 7.52, 9.16], [6.305, 7.693, 9.21], [9.12, 0.436, 1.174], [9.377, 9.942, 9.738], [2.54, 2.041, 6.061], [11.174, 2.575, 5.882], [3.621, 5.347, 10.983], [5.826, 4.908, 8.865], [5.911, 1.548, 1.946], [8.264, 1.273, 9.112], [2.728, 6.852, 2.182], [2.797, 1.993, 2.851], [5.446, 9.705, 3.101], [8.628, 0.907, 6.313], [7.763, 8.132, 3.267], [10.084, 8.74, 1.645], [0.61, 5.851, 0.567], [8.18, 6.204, 7.802], [7.53, 9.276, 0.678], [9.31, 5.465, 5.267], [3.748, 10.012, 7.331], [9.507, 10.166, 4.272], [0.372, 8.779, 10.337], [5.305, 6.406, 3.094], [0.22, 2.634, 8.69], [11.217, 3.714, 3.095], [11.044, 6.154, 8.492], [6.45, 0.322, 4.532], [0.237, 11.087, 6.491], [1.785, 0.457, 8.981], [1.646, 9.267, 1.562], [0.073, 3.205, 0.397], [8.822, 3.515, 1.45], [4.823, 4.175, 1.836]], "Zr": [[8.758, 10.942, 7.966], [9.986, 4.926, 0.271], [5.895, 7.97, 4.112], [4.176, 3.234, 6.645], [7.468, 5.82, 9.79], [7.113, 2.825, 8.872], [1.154, 1.846, 10.385], [4.828, 6.323, 1.075], [6.041, 9.171, 10.621], [3.561, 9.004, 2.421], [7.272, 2.141, 5.083], [9.24, 4.398, 3.505], [10.264, 10.211, 0.266], [1.823, 0.183, 2.3], [4.622, 1.179, 0.253], [4.205, 3.873, 9.752], [7.222, 5.227, 5.935], [1.454, 2.791, 4.311], [1.819, 6.123, 8.271], [6.689, 3.491, 1.237], [10.308, 1.923, 1.91], [10.206, 7.934, 9.167], [8.308, 7.345, 1.344], [5.135, 11.211, 8.067], [2.379, 6.49, 4.438], [7.503, 8.201, 7.53], [0.552, 7.471, 1.87], [4.62, 0.672, 3.549], [10.156, 0.718, 4.931], [1.103, 1.445, 7.312], [4.948, 4.287, 3.925]]}}, "structure_relaxed_by_dft": {"cubic_cell_side_angstrom": 11.19, "positions_angstrom": {"La": [[4.437, 7.27, 7.197], [1.975, 9.523, 5.774], [2.582, 9.511, 10.324], [9.897, 4.203, 7.521], [7.675, 10.668, 2.77], [2.174, 4.269, 1.465], [9.637, 7.913, 4.744]], "N": [[4.584, 8.319, 0.542], [0.476, 0.444, 0.54], [2.857, 10.5, 3.931], [3.707, 10.933, 1.428], [0.675, 7.539, 3.934], [5.155, 2.03, 8.03], [6.735, 7.508, 5.855], [4.887, 10.776, 10.005], [8.879, 2.02, 3.711], [0.325, 1.119, 3.394], [5.968, 2.758, 10.725], [7.117, 4.263, 3.995], [6.929, 10.163, 7.935], [5.026, 5.152, 5.873], [9.063, 6.945, 10.566], [9.609, 6.023, 2.142], [2.644, 4.491, 4.0], [6.783, 5.813, 0.626], [8.649, 4.158, 9.758], [7.601, 3.445, 6.84], [3.019, 2.425, 10.972], [2.142, 6.773, 6.569], [4.996, 2.48, 4.77], [9.489, 8.717, 7.284], [2.923, 4.16, 8.137]], "O": [[3.802, 7.994, 4.632], [2.98, 7.518, 9.113], [6.257, 7.649, 9.156], [9.061, 0.473, 1.171], [9.431, 9.909, 9.653], [2.592, 2.003, 6.011], [11.183, 2.628, 5.871], [3.531, 5.31, 10.866], [5.831, 4.757, 8.849], [5.878, 1.501, 1.99], [8.433, 1.294, 9.057], [2.708, 6.826, 2.175], [2.814, 1.941, 2.892], [5.406, 9.704, 3.143], [8.583, 0.942, 6.274], [7.742, 8.155, 3.22], [10.052, 8.722, 1.656], [0.604, 5.854, 0.534], [8.179, 6.152, 7.773], [7.549, 9.304, 0.639], [9.309, 5.454, 5.259], [3.812, 9.775, 7.202], [9.485, 10.191, 4.272], [0.388, 8.714, 10.399], [5.244, 6.472, 2.999], [0.189, 2.628, 8.693], [0.009, 3.721, 3.067], [11.1, 6.027, 8.663], [6.399, 0.344, 4.581], [0.161, 11.137, 6.555], [1.84, 0.459, 8.935], [1.657, 9.238, 1.576], [0.074, 3.199, 0.379], [8.803, 3.553, 1.442], [4.788, 4.181, 1.807]], "Zr": [[8.837, 10.925, 7.901], [9.962, 4.909, 0.211], [5.903, 7.961, 4.083], [4.219, 3.247, 6.65], [7.389, 5.772, 9.714], [7.137, 2.752, 8.868], [1.154, 1.824, 10.367], [4.773, 6.306, 0.986], [6.043, 9.134, 10.555], [3.541, 8.946, 2.447], [7.233, 2.178, 5.075], [9.232, 4.424, 3.494], [10.16, 10.19, 0.266], [1.796, 0.165, 2.271], [4.625, 1.124, 0.276], [4.195, 3.781, 9.736], [7.157, 5.255, 5.964], [1.475, 2.787, 4.305], [1.91, 5.975, 8.428], [6.672, 3.498, 1.229], [10.268, 1.941, 1.892], [10.245, 7.873, 9.164], [8.26, 7.332, 1.323], [5.124, 11.119, 7.998], [2.338, 6.467, 4.503], [7.556, 8.18, 7.534], [0.532, 7.455, 1.863], [4.585, 0.685, 3.573], [10.128, 0.769, 4.921], [1.136, 1.528, 7.317], [4.928, 4.346, 3.912]]}}, "run_times": ["melt and quench on the learned potential PET-MAD-S 1.6 (with VASP's single points, to correct its pressure), 6 runs (98 to 103 atoms): 8,454 to 13,068 s each on 4 vCPUs (AMD EPYC).", "r²SCAN+rVV10 relaxation in VASP, 6 runs (98 to 103 atoms): 488 to 2,597 s each on 16 vCPUs (AMD EPYC, Intel Xeon).", "r²SCAN response to a field in VASP, 4 runs (98 to 103 atoms): 1,945 to 4,017 s each on 16 vCPUs (AMD EPYC, Intel Xeon).", "r²SCAN+rVV10 force constants in VASP, 4 runs (98 to 103 atoms): 690 to 1,187 s each on 16 vCPUs (AMD EPYC).", "r²SCAN+rVV10 elastic constants in VASP, 6 runs (98 to 103 atoms): 1,160 to 2,022 s each on 16 vCPUs (AMD EPYC, Intel Xeon).", "HSE06 levels in VASP, 4 runs (98 to 103 atoms): 486 to 554 s each on 16 vCPUs (AMD EPYC, Intel Xeon).", "r²SCAN optical spectrum in VASP, 4 runs (98 to 103 atoms): 925 to 1,694 s each on 16 vCPUs (AMD EPYC)."]}